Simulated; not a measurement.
{"formula": "BaSrAg4", "space_group": "Immm", "property": "relaxed structure and formation energy", "method": {"name": "r²SCAN", "program": "dft", "known_error": "On alloys and other crystals with few anions or none in our tests, it missed measured formation enthalpies by 0.05 eV per atom and volumes by 1.5% on average. Its competing phases and elements may have used any of our builds. Put on one zero, their energies agreed within 0.13 meV per atom in nine of ten, but about one magnetic run in fifty ended in another state."}, "notes": ["A learned potential took the relaxation's first steps, and DFT finished it. No distortion of lower symmetry was looked for, except any that an order of spins or orbitals brings, so the crystal may be unstable against one.", "The hull is built from a list of measured and predicted phases of these elements, in the same method. Most of those were relaxed by a learned potential and then loosely by DFT, which in a few left the potential's cell as it was.", "In our tests the cohesive energies of 22 transition metals missed by 0.4 eV per atom on average, and a compound carries its elements' errors in proportion.", "The states at the Fermi level are averaged over about 0.1 eV.", "The formation energy is relative to bcc Ba, fcc Sr (ferromagnetic in r²SCAN, unlike the real metal; the moments lower that metal by about 8 meV per Sr atom) and fcc Ag.", "Our list of phases has no other structure of this formula, so none was compared."], "structure": {"cell": {"a": 4.787, "b": 8.347, "c": 8.477}, "sites": [["Ba", "2a", 0, 0, 0], ["Sr", "2c", 0.5, 0.5, 0], ["Ag", "8l", 0, 0.3338, 0.2432]], "relaxed_in": "r²SCAN", "before_relaxation": {"source": "a calculated one from the Alexandria database", "space_group": "Immm", "cell": {"a": 4.846, "b": 8.471, "c": 8.498}, "sites": [["Ba", "2a", 0, 0, 0], ["Sr", "2c", 0.5, 0.5, 0], ["Ag", "8l", 0, 0.3339, 0.2423]]}}, "values": {"formation_energy_eV_per_atom": -0.278, "energy_above_hull_meV_per_atom": 11, "cohesive_energy_eV_per_atom": 2.83, "band_gap_eV": 0.0, "states_at_fermi_level_per_eV_per_atom": 0.35, "unenhanced_sommerfeld_coefficient_mJ_per_K2_per_mol_of_atoms": 0.82, "density_g_per_cm3": 6.44, "volume_Å3_per_atom": 28.22, "magnetic_order": "none", "dimensions_of_bonding": 3, "is_polar": false, "nearest_neighbours_Å": {"Ag–Ag": 2.77, "Sr–Ag": 3.45, "Ba–Ag": 3.47}, "neighbours": {"Ba": "12 Ag (4 at 3.47 and 8 at 3.52 Å)", "Sr": "12 Ag (8 at 3.45 and 4 at 3.54 Å)", "Ag": "3 Ag at 2.77 Å, 3 Sr (2 at 3.45 and 1 at 3.54 Å) and 3 Ba (1 at 3.47 and 2 at 3.52 Å)"}, "lowest_mixture_of_other_formulas": [{"formula": "BaAg2", "space_group": "P6/mmm", "share_of_atoms": 0.5, "formation_energy_eV_per_atom": -0.291, "structure_is_from": "the Materials Project"}, {"formula": "SrAg2", "space_group": "Imma", "share_of_atoms": 0.5, "formation_energy_eV_per_atom": -0.287, "structure_is_from": "the Materials Project"}], "energy_above_that_mixture_meV_per_atom": 11}, "notes_on_the_results": {"notes": ["The BaAg₂ in the mixture lies 7 meV per atom below a measured form, which is in space group Imma (COD 2009180).", "The relaxed crystal is itself among the listed phases, one from Alexandria.", "No lower state came from starting with parallel spins."]}, "run_times": {"relaxation_and_ground_state": ["The learned potential PET-MAD, first guess at the structure, which DFT may not use (6 atoms): 15 s on 4 vCPUs (AMD EPYC).", "r²SCAN single point, 5 runs (6 atoms): from 8 s (48 k-points, spin-polarised) to 14 s (540 k-points) on 4 vCPUs (AMD EPYC), summing to 55 s.", "r²SCAN relaxation, 2 runs (6 atoms): 10 s (256 k-points, 5 steps) and 11 s (540 k-points, 4 steps) on 16 vCPUs (AMD EPYC).", "r²SCAN single point with band energies (6 atoms, 256 k-points, bands at 228 k-points): 8 s on 16 vCPUs (AMD EPYC).", "Together these used 12 vCPU-minutes."]}}